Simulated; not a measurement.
{"formula": "CaLa3Ru", "space_group": "P1", "property": "relaxed structure and formation energy", "method": {"name": "r²SCAN", "program": "dft", "known_error": "On alloys and other crystals with few anions or none in our tests, it missed measured formation enthalpies by 0.05 eV per atom and volumes by 1.5% on average. Its competing phases and elements may have used any of our builds. Put on one zero, their energies agreed within 0.13 meV per atom in nine of ten, but about one magnetic run in fifty ended in another state."}, "notes": ["A learned potential took the relaxation's first steps, and DFT finished it. No distortion of lower symmetry was looked for, except any that an order of spins or orbitals brings, so the crystal may be unstable against one.", "The hull is built from a list of measured and predicted phases of these elements, in the same method. Most of those were relaxed by a learned potential and then loosely by DFT, which in a few left the potential's cell as it was.", "In our tests the cohesive energies of 22 transition metals missed by 0.4 eV per atom on average, and a compound carries its elements' errors in proportion.", "The states at the Fermi level are averaged over about 0.1 eV.", "A label such as Ca1 counts that element's sites, in the structure's order.", "The formation energy is relative to fcc Ca, double hcp La and hcp Ru.", "Our list of phases has no other structure of this formula, so none was compared."], "values": {"formation_energy_eV_per_atom": -0.177, "energy_above_hull_meV_per_atom": 40, "cohesive_energy_eV_per_atom": 4.21, "band_gap_eV": 0.0, "states_at_fermi_level_per_eV_per_atom": 0.98, "unenhanced_sommerfeld_coefficient_mJ_per_K2_per_mol_of_atoms": 2.3, "density_g_per_cm3": 5.19, "volume_Å3_per_atom": 35.67, "magnetic_order": "none", "dimensions_of_bonding": 3, "is_polar": true, "nearest_neighbours_Å": {"La–Ru": 2.67, "Ca–Ru": 2.98, "Ca–La": 3.87}, "neighbours": {"Ca1": "1 Ru at 2.98 Å, 10 La at 3.91 to 4.08 Å and 2 Ca at 3.94 and 3.96 Å", "Ca2": "10 La at 3.87 to 4.06 Å and 2 Ca at 3.94 and 3.96 Å [anticuboctahedron]", "La1 and La5": "2 Ru at 2.78 to 2.83 Å (67 to 68° apart), 9 La at 3.80 to 4.12 Å and 3 Ca at 3.87 to 4.03 Å", "La2": "1 Ru at 2.67 Å, 8 La at 3.86 to 4.02 Å and 4 Ca (1 at 3.95, 2 at 4.04 and 1 at 4.08 Å)", "La3 and La6": "2 Ru at 2.79 to 2.93 Å (129 to 137° apart), 9 La at 3.86 to 4.11 Å and 3 Ca at 3.93 to 4.06 Å", "La4": "2 Ru at 2.74 and 2.87 Å (68° apart), 8 La at 3.80 to 4.12 Å and 3 Ca (1 at 3.91 and 2 at 3.93 Å) [1 more Ca at 4.07 Å]", "Ru1": "5 La at 2.74 to 2.85 Å, 1 Ca at 2.98 Å and 1 Ru at 3.12 Å", "Ru2": "6 La at 2.67 to 2.93 Å and 1 Ru at 3.12 Å"}, "lowest_mixture_of_other_formulas": [{"formula": "La4Ru", "space_group": "I4_1/amd", "share_of_atoms": 0.5, "formation_energy_eV_per_atom": -0.244, "structure_is_from": "Alexandria"}, {"formula": "La2Ru", "space_group": "Pnma", "share_of_atoms": 0.3, "formation_energy_eV_per_atom": -0.319, "structure_is_from": "OQMD"}, {"formula": "Ca", "share_of_atoms": 0.2}], "energy_above_that_mixture_meV_per_atom": 40}, "structure": {"cell": {"a": 6.88, "b": 7.601, "c": 7.92, "alpha": 74.6, "beta": 88.51, "gamma": 63.91}, "sites": [["Ca", "1a", 0, 0, 0], ["Ca", "1a", 0.0713, 0.5075, 0.8775], ["La", "1a", 0.0728, 0.5057, 0.3789], ["La", "1a", 0.4917, 0.0106, 0.737], ["La", "1a", 0.4963, 0.9989, 0.2442], ["La", "1a", 0.5615, 0.5135, 0.1155], ["La", "1a", 0.5708, 0.5022, 0.6383], ["La", "1a", 0.9881, 0.0062, 0.4961], ["Ru", "1a", 0.3023, 0.7362, 0.3255], ["Ru", "1a", 0.529, 0.2601, 0.444]], "relaxed_in": "r²SCAN", "before_relaxation": {"source": "a calculated one from the Alexandria database", "space_group": "P1", "cell": {"a": 6.848, "b": 7.601, "c": 7.905, "alpha": 74.4, "beta": 88.84, "gamma": 63.8}, "sites": [["Ca", "1a", 0, 0, 0], ["Ca", "1a", 0.0783, 0.5056, 0.8784], ["La", "1a", 0.0724, 0.5041, 0.3799], ["La", "1a", 0.4945, 0.0073, 0.7441], ["La", "1a", 0.5, 0.9999, 0.2478], ["La", "1a", 0.5683, 0.5121, 0.1153], ["La", "1a", 0.5763, 0.5019, 0.6416], ["La", "1a", 0.9939, 0.0037, 0.4996], ["Ru", "1a", 0.3045, 0.7359, 0.3265], ["Ru", "1a", 0.5331, 0.2613, 0.4443]]}}, "notes_on_the_results": {"notes": ["No lower state came from starting with parallel or opposed spins."]}, "run_times": {"relaxation_and_ground_state": ["The learned potential PET-MAD, first guess at the structure, which DFT may not use (10 atoms): 8 s on 4 vCPUs (Intel Xeon).", "r²SCAN single point (10 atoms, 36 k-points, spin-polarised): 4.3 min on 4 vCPUs (Intel Xeon).", "r²SCAN single point, 12 runs (10 atoms, 100 k-points, light settings): from 17 s to 4.2 min (spin-polarised) on 16 vCPUs (Intel Xeon), summing to 24 min.", "r²SCAN relaxation, 2 runs (10 atoms): 78 s (120 k-points, 8 steps) and 88 s (280 k-points, 2 steps) on 16 vCPUs (Intel Xeon).", "r²SCAN single point with band energies (10 atoms, 150 k-points, bands at 364 k-points): 52 s on 16 vCPUs (Intel Xeon).", "Together these used 7.7 vCPU-hours."]}}